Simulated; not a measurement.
{"formula": "Zn4Ga2Al", "space_group": "R-3m", "property": "orbital make-up of the electronic states", "method": {"name": "r²SCAN, with Löwdin's projections of the states", "program": "our DFT code", "known_error": "In our tests on 61 crystals, our DFT code and VASP agreed within 0.05 eV on a centre and 1 point on a share nine times in ten, but another choice of orbitals often changes a share by 10 to 60% of itself, and typically moves a centre by 0.1 eV, or by 0.3 for an early metal's d and 0.7 for a metal's p."}, "notes": ["Our DFT code projects the states on free atoms' orbitals, made orthogonal by Löwdin's method, and our own script averages over energy, so counts and shares are approximate.", "A shell's centre is the mean energy of the middle 80% of its filled states, over all its element's atoms, and its marks are the means around their 10% and 90% points. Its count includes its share of the bonds, so a formally empty shell has one too.", "In our tests against measurement (in arXiv:1505.05245 and arXiv:2007.11150), r²SCAN put the d states of Zn and Cd 1.6 to 3.2 eV too high.", "Energies are from the Fermi level, and states are counted down to −17 eV. A shell may have gaps between its marks, so its centre is a mean and needn't be a level. Weight in a distant band can pull a mark far out, and the centre too.", "Densities of states are of both spins, and are converged to about 5%, except beside narrow peaks and in dips. Those at the Fermi level are averaged over about 0.1 eV, so beside a steep edge they take in its tail."], "caution": "Some of these results are doubtful; see the notes after them.", "values": {"filled_shells": {"Zn 3d": {"electrons_per_atom": 10.0, "centre_eV": -7.85, "lower_mark_eV": -8.5, "upper_mark_eV": -7.4}, "Ga 4s": {"electrons_per_atom": 1.3, "centre_eV": -5.86, "lower_mark_eV": -10.5, "upper_mark_eV": -1.3}, "Ga 4p": {"electrons_per_atom": 2.4, "centre_eV": -4.4, "lower_mark_eV": -9.2, "upper_mark_eV": -0.9}, "Al 3p": {"electrons_per_atom": 2.6, "centre_eV": -4.56, "lower_mark_eV": -8.8, "upper_mark_eV": -1.0}}, "states_at_the_fermi_level_per_eV_per_atom": 0.29, "mean_states_per_eV_per_atom_in_ranges_from_the_fermi_level": {"−1.5 to 0 eV": 0.3, "−0.3 to 0 eV": 0.3, "0 to 0.3 eV": 0.31, "0 to 1.5 eV": 0.33}, "shares_at_the_fermi_level_percent": {"Ga 4p": 25, "Al 3p": 13, "Ga 4s": 9, "Zn 3d": 2, "the rest": 52}, "states_at_the_fermi_level_per_eV_per_atom_of_its_element": {"Zn 3d": 0.008, "Ga 4s": 0.093, "Ga 4p": 0.25, "Al 3p": 0.26}}, "structure": {"cell": {"a": 2.799, "c": 49.21}, "sites": [["Zn", "6c", 0, 0, 0.1447], ["Zn", "6c", 0, 0, 0.2879], ["Ga", "6c", 0, 0, 0.2351], ["Al", "3a", 0, 0, 0]], "relaxed_in": "r²SCAN", "starting_structure": "a calculated one from the Alexandria database"}, "ground_state": {"method": "r²SCAN", "program": "our DFT code", "energy_above_hull_meV_per_atom": 90, "magnetic_order": "none"}, "notes_on_the_results": {"notes": ["Within 1.5 eV of the Fermi level the density of states, per eV and atom and averaged over about 0.1 eV, is highest (0.36) at +1.35 eV. Within 1.5 eV of the Fermi level it is lowest (0.27) at −0.55 eV.", "The rest of the states lies in shells that aren't named, such as most elements' outer s, or in no orbital, as between the atoms. At the Fermi level it is so large that the named shells are a poor description. Most metals' empty p shells aren't projected on, so their neighbours' counts and shares take in part of that weight."]}, "run_times": {"this_property": ["Our DFT code, r²SCAN single point with density of states (7 atoms, 15×15×15 k-mesh, 27×27×27 k-mesh for the density of states): 37 s on 16 vCPUs (AMD EPYC)."]}}